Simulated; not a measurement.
{"formula": "Mg4Pt5Zn", "space_group": "P4/mmm", "property": "optical response and colour of a metal", "method": {"name": "r²SCAN", "program": "dft", "known_error": "In our tests on 21 metals, its reflectance near 633 nm missed the measured one by 4 percentage points in the median, but by 19 to 28 in copper, TiN and AuAl₂, and in an earlier test by 38 in VN."}, "notes": ["The spectrum is that of independent particles, without local fields or spin–orbit coupling. The free electrons' damping isn't calculated, but taken as 0.1 eV. The transitions between bands are smeared by 0.1 eV, and their lifetimes, which would smooth peaks and dips, are left out.", "A reflectance is a flat surface's at normal incidence, and the colour is that of its mirror reflection in daylight. They and ε are means over polarisations. The film is free-standing and has that mean ε, and the sunlight is AM1.5G. The sphere is far smaller than the wavelength, and a value for a range is a mean over photon energy.", "The lowest plasmon is taken as the first energy at which ε₁ rises through zero with an ε₂ under 2, or under 5 if that zero is sharp. The strongest peak of energy loss can lie far higher. Over 8 eV ε₁ often grazes zero, so the plasmon can be many eV wide, and another zero could have counted. Its energy hasn't been tested against measurement."], "values": {"unscreened_plasma_energy_of_free_electrons_eV": 6.76, "polarisation_of_plasmon_and_onset": "none, as they are those of the mean ε", "lowest_plasmon_eV": 15.39, "interband_onset_eV": null, "reflectance_percent": {"450 nm": 57, "550 nm": 59, "633 nm": 64, "650 nm": 64}, "permittivity_at_633_nm": {"ε1": -9.5, "ε2": 17}, "interband_ε2": {"0.5 eV": 39, "0.75 eV": 16, "1 eV": 16, "1.25 eV": 20, "1.5 eV": 21, "2 eV": 15, "3 eV": 11, "5 eV": 5.1}, "plasmonic_quality_−ε1/ε2_at_633_nm": 0.57, "colour_CIELAB": {"L*": 82, "a*": 2, "b*": 3, "C*": 4}, "sunlight_absorbed_by_an_opaque_piece_percent": 32, "daylight_through_a_10_nm_film_percent": 28, "width_of_hyperbolic_range_eV": 0.0, "absorption_of_a_small_sphere_in_water_um2_per_um3": {"400 to 700 nm": 19, "700 to 1350 nm": 5.1}, "mean_interband_ε2_from_800_to_2500_nm": 20}, "structure": {"cell": {"a": 2.952, "c": 17.422}, "sites": [["Mg", "2g", 0, 0, 0.1013], ["Mg", "2g", 0, 0, 0.3042], ["Pt", "1c", 0.5, 0.5, 0], ["Pt", "2h", 0.5, 0.5, 0.2026], ["Pt", "2h", 0.5, 0.5, 0.4069], ["Zn", "1b", 0, 0, 0.5]], "relaxed_in": "r²SCAN", "starting_structure": "a calculated one from the Alexandria database"}, "ground_state": {"method": "r²SCAN", "program": "dft", "energy_above_hull_meV_per_atom": 3, "magnetic_order": "none"}, "notes_on_the_results": {"notes": ["The free electrons' plasma energy is 6.76 eV (6.7 across c and 6.8 along c). The mean ε₁ first rises through zero at 7.57 eV, but with an ε₂ of 3.1 that is too damped to count as a plasmon. With such a loss a zero counts only if its width is under a fifth of its energy, and this one's width is 6.86 eV. The lowest zero that is sharp, or has little loss, is the plasmon at 15.39 eV.", "Up to 8 eV, the mean ε₂ of the transitions between bands has a local peak of 21 at 1.4 eV. It is already over 1 at 0.3 eV, the lowest energy that is looked at, so no onset is given. A clear window, in which it stays under 1 just above the plasmon, is looked for only where the plasmon lies under 5 eV.", "At 633 nm, by axis, ε is −6.3 + 17i across c and −16 + 16i along c. Depending on the polarisation, it reflects 59% across c and 73% along c, a contrast of 14 points.", "The absorption of a small sphere of it in water has no strong, clear peak between 0.5 and 5 eV, but rises to 82 μm² per μm³ by 5 eV. The sphere's plasmon needs ε₁ near −3.5 and a small ε₂.", "From 6.89 eV to 7.88 eV, ε₁ is negative for one polarisation and positive for another, and that is the widest of several such stretches. But to count as hyperbolic it has to be larger in size than ε₂ in both, and no such range is 0.05 eV wide. Within that stretch it comes nearest at 7.46 eV, where ε is −0.33 + 3.1i across c and 0.34 + 3.2i along c."]}, "run_times": {"this_property": ["r²SCAN single point with independent-particle optics (10 atoms, 484 k-points, 242-point k-mesh for the optics, 145 bands, k·p interpolation between the k-points): 1.8 min on 4 vCPUs (AMD EPYC)."]}}